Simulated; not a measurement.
{"material": "amorphous SiO₂/largely crystalline HfO₂ with an oxide layer of 75% Dy and 25% Al", "family": "dipole layers between amorphous silica and largely crystalline hafnia", "design": {"dopant": "Dy", "codopant": "Al", "share": 25}, "added_cations_1e14_per_cm2": {"Al": 1.81, "Dy": 5.44}, "method": "Learned potentials made this structure. NEP89 quenched the two films, and PET-MAD relaxed them, and then, with every mass set to 25 u, melted the middle of the stack at 5000 K, held it at 3200 K for 4.5 ps, cooled it to 1400 K in 9 ps and then to 100 K, and relaxed it. r²SCAN in our DFT code at 500 eV (PAW, Γ point, dipole correction) then relaxed it for up to 12 steps, towards 0.12 eV/Å. Atoms tagged 0 stayed where the potentials put them, and those tagged 2 moved as one body. The undoped stacks' and crystalline oxides' values were calculated beforehand in our DFT code, with the same PAW files. A threshold shift is the vacuum step of a blank, which is the same stack with a layer of HfO₂, less this stack's. The learned potential is poor for open 4f shells, so it melted Y in place of Dy, and only the DFT relaxation tells the two apart. There Dy is trivalent, with its 4f electrons held in the core, so their levels are left out of the gap.", "check_against_measurements": "This method missed its check: for six elements, differences between mean shifts were 0.32 V off, where 0.25 was allowed and predicting no change gives 0.44. That supports a large change's direction, and not its size. The other quantities are unchecked. Measured with Al alone, in other stacks: +40 mV for each 10¹⁴/cm² (Suarez-Segovia et al., IEEE Electron Device Letters), and +0.12 V for 0.56 nm of its oxide (Zheng et al., IEEE Transactions on Electron Devices, 2022). Measured with Dy alone, in other stacks: about −0.25 V from a 1 nm cap, of which an unknown share reached the interface (Van Elshocht et al., Journal of Vacuum Science and Technology B 27, 209, 2009).", "limits": "There is no silicon channel, gate metal or fixed charge, and the layer was put at the interface by hand. The potentials have no explicit long-range electrostatics. PET-MAD's energies favour large dipoles more than r²SCAN's do, so it probably exaggerates differences between layers. The slab's free faces can set its gap. The melt's height is fixed by an assumed volume for each oxide, which the added thickness mostly repeats.", "note": "This is one small glass. Its step scatters from glass to glass by 0.6 to 1.2 V, depending on the layer, so only the mean of many is a prediction. A state's shares are as our DFT code divides it among the atoms, and another division would give other shares.", "caution": "Some of these results are doubtful; see the notes after them.", "zero_of_the_shifts": "The blank only adds HfO₂ to HfO₂, which should shift nothing, yet its vacuum step lies 0.26 ± 0.05 V from that of the stack with no layer, for an unknown cause. So the zero of these shifts is unsure by about that much, and those from the blank were mostly more negative than the measured ones.", "threshold_shift_of_all_cells_V": {"mean": -0.287, "standard_error": 0.082, "cells": 128, "mean_from_the_stack_with_no_layer": -0.023}, "r2SCAN": {"vacuum_step_hafnia_less_silica_eV": -2.709, "slab_gap_eV": 3.617, "highest_filled_state_shares": {"O": 0.95, "Si": 0.03, "Hf": 0.0, "Dy": 0.02, "Al": 0.0}, "lowest_empty_state_shares": {"O": 0.39, "Si": 0.0, "Hf": 0.61, "Dy": 0.0, "Al": 0.0}, "threshold_shift_V": 0.868, "largest_force_left_eV_per_angstrom": 0.119, "dopants": {"Al": {"effective_coordination_number": 3.93, "oxygen_bond_angstrom": 1.758, "share_of_its_oxygens_on_Si": 0.29, "share_of_its_oxygens_on_Hf": 0.43}, "Dy": {"effective_coordination_number": 4.92, "oxygen_bond_angstrom": 2.256, "share_of_its_oxygens_on_Si": 0.47, "share_of_its_oxygens_on_Hf": 0.32}}, "Si_O_Si_bridges": 42, "oxygens_on_one_Si": 12, "O_O_bonds": 0}, "structure_from_the_learned_potentials": {"cell_angstrom": [10.5, 10.5, 29.0], "elements": "O Si O Si O O Si Si O Si O Si O O O O Si O O O O Si Si O O O Si O O O O O Si O O O O Si O O O O Si O O Si Si Si O O O Si O O Si O O O O O O Si Si O O O O O Si Si Si Si O Hf O O Hf O O O Hf Hf O O O Hf O Hf O Hf O O Hf O O O O Hf O O O O O Hf Hf O O Hf Hf O O Hf Hf O Hf O O Hf O O O O O O O O Hf O Hf O Hf O O O O O O Hf O O O Hf Hf Hf Dy Dy O O O O Dy O O Al O O Dy O O Dy Dy O O Al", "tags": "00111000011111000101011110011001010101110110101111110011011000000000001111222222211212111121222212111111212122222222212111122221112212121111211111111111111111111111", "positions_angstrom": [[10.264, 2.8, 5.475], [2.263, 7.018, 7.019], [1.92, 4.706, 13.225], [6.384, 9.346, 12.374], [3.497, 7.1, 11.305], [3.798, 2.827, 8.264], [10.419, 5.594, 7.515], [8.931, 3.667, 5.984], [3.517, 6.931, 6.016], [3.988, 7.669, 12.778], [4.823, 1.293, 10.177], [3.896, 2.56, 9.836], [6.986, 3.44, 10.627], [2.387, 2.184, 10.158], [2.628, 7.058, 8.6], [5.298, 7.05, 7.84], [6.586, 6.3, 8.432], [7.939, 8.99, 12.638], [7.691, 7.498, 8.497], [8.899, 6.661, 10.683], [1.378, 5.684, 6.836], [1.485, 1.66, 11.368], [2.419, 10.384, 13.565], [9.283, 2.486, 9.997], [0.548, 0.4, 10.911], [4.754, 1.205, 6.323], [3.985, 2.627, 6.66], [5.882, 9.452, 10.825], [0.88, 10.04, 13.778], [5.816, 10.239, 8.294], [1.142, 0.468, 6.105], [3.834, 6.661, 14.042], [9.658, 3.0, 8.545], [3.25, 9.081, 13.077], [2.437, 2.69, 6.112], [1.088, 2.94, 15.082], [10.167, 6.987, 8.291], [5.882, 4.575, 10.903], [4.429, 3.87, 10.65], [3.059, 0.481, 14.964], [7.506, 3.908, 5.198], [1.339, 8.328, 10.555], [5.96, 0.208, 9.825], [3.308, 9.922, 7.415], [8.198, 2.014, 12.476], [5.055, 7.336, 6.253], [0.478, 9.58, 9.962], [9.059, 7.536, 9.379], [6.166, 5.78, 9.886], [7.379, 0.883, 10.16], [9.454, 9.073, 9.764], [0.786, 4.634, 12.047], [1.452, 8.335, 6.511], [1.031, 9.946, 8.512], [2.21, 6.979, 10.269], [0.682, 3.007, 11.781], [5.306, 8.948, 6.029], [1.362, 5.643, 10.84], [5.616, 7.965, 12.816], [5.923, 6.235, 5.387], [10.247, 4.506, 8.697], [1.723, 9.815, 7.09], [6.281, 4.722, 5.959], [6.855, 5.044, 7.448], [4.933, 3.802, 6.031], [8.547, 2.899, 7.366], [9.44, 5.187, 6.294], [0.447, 2.175, 7.96], [0.943, 2.064, 6.39], [4.836, 10.209, 6.988], [1.854, 4.371, 14.813], [7.966, 2.198, 10.872], [4.143, 8.284, 16.792], [0.556, 9.448, 17.91], [0.607, 6.403, 23.739], [0.602, 8.845, 23.801], [9.356, 2.457, 23.378], [2.352, 6.452, 21.78], [4.102, 6.402, 23.738], [2.354, 1.205, 21.796], [2.353, 7.698, 23.37], [2.01, 1.545, 16.192], [2.683, 2.664, 17.744], [9.353, 9.177, 21.987], [7.286, 7.697, 19.293], [5.856, 2.457, 23.378], [4.086, 0.107, 20.112], [5.852, 1.322, 19.613], [8.496, 8.845, 16.495], [2.45, 6.552, 19.629], [5.85, 6.456, 21.78], [4.071, 2.591, 19.884], [0.606, 5.04, 22.262], [2.354, 3.923, 21.981], [7.604, 8.845, 23.802], [0.604, 3.602, 23.797], [7.6, 0.05, 20.156], [9.353, 7.701, 23.371], [7.728, 5.46, 14.785], [4.328, 7.745, 19.67], [9.664, 8.37, 18.92], [8.675, 3.028, 16.731], [5.846, 5.239, 18.02], [9.229, 6.537, 19.624], [4.104, 10.291, 22.278], [0.599, 0.064, 20.04], [9.356, 6.453, 21.784], [4.125, 3.946, 18.36], [7.605, 10.293, 22.281], [5.855, 3.927, 21.983], [7.605, 1.16, 23.755], [2.354, 2.455, 23.379], [0.604, 10.292, 22.279], [9.358, 3.923, 21.979], [7.607, 5.039, 22.26], [0.607, 1.158, 23.755], [4.102, 8.843, 23.799], [9.493, 1.49, 19.814], [4.105, 1.157, 23.754], [6.548, 2.998, 14.346], [4.1, 5.189, 20.129], [5.803, 2.722, 18.021], [0.591, 2.601, 19.602], [5.855, 9.181, 21.991], [7.607, 3.602, 23.793], [5.854, 1.209, 21.796], [5.853, 7.699, 23.37], [8.894, 5.568, 17.915], [7.742, 9.351, 18.281], [9.024, 0.502, 18.067], [4.104, 5.039, 22.262], [2.353, 9.178, 21.988], [7.587, 5.235, 20.127], [9.355, 1.204, 21.798], [2.895, 5.63, 17.931], [7.602, 6.404, 23.733], [2.362, 0.177, 17.948], [2.3, 1.514, 19.626], [0.586, 5.786, 20.021], [7.785, 2.601, 19.602], [4.103, 3.6, 23.795], [7.542, 3.972, 18.167], [3.939, 9.271, 18.4], [5.826, 6.426, 19.684], [8.189, 6.649, 12.657], [8.762, 3.637, 14.307], [8.364, 1.025, 14.933], [2.014, 8.32, 18.844], [0.261, 0.602, 16.401], [0.933, 5.503, 15.549], [2.705, 6.914, 16.016], [9.805, 4.904, 12.718], [0.816, 8.16, 16.46], [7.033, 1.438, 13.761], [3.391, 4.392, 15.414], [6.102, 5.185, 12.38], [9.564, 6.726, 16.016], [5.865, 10.258, 18.21], [2.502, 1.125, 12.509], [9.428, 9.537, 14.258], [5.472, 4.89, 14.397], [9.575, 7.462, 14.078], [6.024, 0.173, 13.218], [9.12, 1.343, 16.487]]}, "structure_after_r2SCAN": {"cell_angstrom": [10.5, 10.5, 29.0], "elements": "O Si O Si O O Si Si O Si O Si O O O O Si O O O O Si Si O O O Si O O O O O Si O O O O Si O O O O Si O O Si Si Si O O O Si O O Si O O O O O O Si Si O O O O O Si Si Si Si O Hf O O Hf O O O Hf Hf O O O Hf O Hf O Hf O O Hf O O O O Hf O O O O O Hf Hf O O Hf Hf O O Hf Hf O Hf O O Hf O O O O O O O O Hf O Hf O Hf O O O O O O Hf O O O Hf Hf Hf Dy Dy O O O O Dy O O Al O O Dy O O Dy Dy O O Al", "tags": "00111000011111000101011110011001010101110110101111110011011000000000001111222222211212111121222212111111212122222222212111122221112212121111211111111111111111111111", "positions_angstrom": [[10.264, 2.8, 5.475], [2.263, 7.018, 7.019], [1.861, 4.693, 13.157], [6.363, 9.259, 12.305], [3.503, 7.012, 11.239], [3.798, 2.827, 8.264], [10.419, 5.594, 7.515], [8.931, 3.667, 5.984], [3.517, 6.931, 6.016], [4.018, 7.551, 12.695], [4.829, 1.281, 10.194], [3.878, 2.522, 9.82], [6.897, 3.368, 10.445], [2.375, 2.088, 10.092], [2.628, 7.058, 8.6], [5.298, 7.05, 7.84], [6.586, 6.3, 8.432], [7.922, 8.917, 12.521], [7.691, 7.498, 8.497], [8.905, 6.602, 10.632], [1.378, 5.684, 6.836], [1.484, 1.6, 11.317], [2.491, 10.294, 13.466], [9.257, 2.473, 9.986], [0.511, 0.356, 10.916], [4.754, 1.205, 6.323], [3.985, 2.627, 6.66], [5.804, 9.388, 10.784], [0.959, 9.956, 13.744], [5.816, 10.239, 8.294], [1.142, 0.468, 6.105], [3.842, 6.526, 13.937], [9.658, 3.0, 8.545], [3.303, 8.972, 13.013], [2.437, 2.69, 6.112], [0.964, 2.806, 14.867], [10.167, 6.987, 8.291], [5.842, 4.516, 10.843], [4.366, 3.849, 10.641], [3.147, 0.423, 14.845], [7.506, 3.908, 5.198], [1.348, 8.306, 10.558], [5.933, 0.172, 9.824], [3.308, 9.922, 7.415], [8.078, 2.058, 12.407], [5.055, 7.336, 6.253], [0.478, 9.546, 9.949], [9.06, 7.521, 9.362], [6.156, 5.772, 9.894], [7.376, 0.792, 10.172], [9.456, 9.043, 9.771], [0.744, 4.591, 11.961], [1.452, 8.335, 6.511], [1.031, 9.946, 8.512], [2.193, 6.946, 10.234], [0.702, 2.954, 11.733], [5.306, 8.948, 6.029], [1.331, 5.616, 10.784], [5.647, 7.839, 12.739], [5.923, 6.235, 5.387], [10.247, 4.506, 8.697], [1.723, 9.815, 7.09], [6.281, 4.722, 5.959], [6.855, 5.044, 7.448], [4.933, 3.802, 6.031], [8.547, 2.899, 7.366], [9.44, 5.187, 6.294], [0.447, 2.175, 7.96], [0.943, 2.064, 6.39], [4.836, 10.209, 6.988], [1.763, 4.238, 14.709], [7.906, 2.172, 10.791], [4.061, 8.137, 16.576], [0.432, 9.332, 17.691], [0.455, 6.278, 23.456], [0.45, 8.72, 23.517], [9.204, 2.332, 23.094], [2.2, 6.327, 21.497], [3.95, 6.277, 23.454], [2.202, 1.079, 21.513], [2.2, 7.573, 23.086], [1.912, 1.406, 15.959], [2.483, 2.557, 17.512], [9.201, 9.052, 21.704], [7.128, 7.552, 18.989], [5.703, 2.332, 23.095], [3.945, -0.016, 19.858], [5.71, 1.208, 19.326], [8.362, 8.696, 16.227], [2.309, 6.432, 19.356], [5.698, 6.331, 21.496], [3.931, 2.467, 19.581], [0.454, 4.914, 21.979], [2.201, 3.797, 21.697], [7.452, 8.72, 23.519], [0.452, 3.476, 23.513], [7.456, -0.082, 19.885], [9.201, 7.575, 23.087], [7.717, 5.35, 14.711], [4.189, 7.615, 19.422], [9.512, 8.232, 18.648], [8.622, 2.899, 16.552], [5.704, 5.127, 17.69], [9.073, 6.413, 19.354], [3.952, 10.166, 21.995], [0.447, -0.072, 19.763], [9.204, 6.327, 21.5], [3.963, 3.831, 18.026], [7.453, 10.168, 21.997], [5.703, 3.802, 21.7], [7.453, 1.034, 23.472], [2.202, 2.329, 23.095], [0.452, 10.166, 21.996], [9.205, 3.798, 21.695], [7.455, 4.914, 21.976], [0.455, 1.032, 23.472], [3.95, 8.718, 23.515], [9.336, 1.359, 19.542], [3.953, 1.032, 23.47], [6.474, 2.892, 14.345], [3.956, 5.045, 19.836], [5.662, 2.601, 17.742], [0.439, 2.463, 19.368], [5.703, 9.056, 21.707], [7.455, 3.476, 23.51], [5.702, 1.083, 21.513], [5.701, 7.574, 23.086], [8.765, 5.423, 17.681], [7.59, 9.209, 17.981], [8.869, 0.353, 17.813], [3.951, 4.913, 21.978], [2.201, 9.052, 21.704], [7.418, 5.099, 19.847], [9.203, 1.078, 21.514], [2.768, 5.549, 17.659], [7.45, 6.279, 23.45], [2.261, 0.054, 17.7], [2.162, 1.4, 19.358], [0.439, 5.665, 19.751], [7.638, 2.479, 19.335], [3.951, 3.475, 23.511], [7.406, 3.848, 17.892], [3.817, 9.15, 18.154], [5.671, 6.284, 19.387], [8.097, 6.564, 12.539], [8.748, 3.524, 14.151], [8.337, 0.902, 14.736], [1.884, 8.208, 18.61], [0.164, 0.476, 16.222], [0.826, 5.345, 15.461], [2.577, 6.844, 15.774], [9.746, 4.813, 12.605], [0.702, 8.073, 16.221], [6.952, 1.365, 13.677], [3.304, 4.206, 15.319], [6.124, 5.04, 12.345], [9.452, 6.596, 15.81], [5.723, 10.149, 17.946], [2.54, 1.039, 12.418], [9.456, 9.422, 14.091], [5.47, 4.791, 14.365], [9.573, 7.35, 13.878], [5.977, 0.068, 13.161], [9.047, 1.23, 16.282]]}, "notes_on_the_results": {"known_limit": "Where our DFT code holds a lanthanide's 4f shell in the core, it uses pslibrary's PAW files with an added f projector. That projector was set by agreement with VASP, so a repeat in VASP isn't wholly independent. "}, "run_times": ["melt and quench of 2 cells with the learned potential PET-MAD, 64 runs (164 atoms): 2,226 to 5,604 s each on 4 vCPUs (AMD EPYC, Intel Xeon).", "r²SCAN relaxation in our DFT code, 128 runs (164 atoms): 126 to 999 s each on 16 vCPUs (AMD EPYC, Intel Xeon).", "HSE06 single point in our DFT code, 4 runs (164 atoms): 630 to 1,630 s each on 16 vCPUs (AMD EPYC, Intel Xeon)."]}